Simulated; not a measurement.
{"formula": "K5HF4", "space_group": "C2/m", "property": "orbital make-up of the electronic states", "method": {"name": "r²SCAN, with Löwdin's projections of the states", "program": "our DFT code", "known_error": "In our tests on 61 crystals, our DFT code and VASP agreed within 0.05 eV on a centre and 1 point on a share nine times in ten, but another choice of orbitals often changes a share by 10 to 60% of itself, and typically moves a centre by 0.1 eV, or by 0.3 for an early metal's d and 0.7 for a metal's p."}, "notes": ["Our DFT code projects the states on free atoms' orbitals, made orthogonal by Löwdin's method, and our own script averages over energy, so counts and shares are approximate.", "A shell's centre is the mean energy of the middle 80% of its filled states, over all its element's atoms, and its marks are the means around their 10% and 90% points. Its count includes its share of the bonds, so a formally empty shell has one too.", "What a shell has below the lowest energy that is counted, as in the 2s bands of N, O and F, is left out, so its count can be short.", "Energies are from the valence-band top, and states are counted down to −12 eV, or −17 for K 3p. A shell may have gaps between its marks, so its centre is a mean and needn't be a level. Weight in a distant band can pull a mark far out, and the centre too.", "The shares of the highest filled and the lowest empty state are means over any states that are degenerate with them. Those within 0.3 eV can differ, since a flatter band nearby can outweigh that state.", "The remaining notes are on the crystal's structure and ground state.", "The gap in r²SCAN is typically 20 to 30% too narrow, by our tests."], "caution": "Some of these results are doubtful; see the notes after them.", "values": {"filled_shells": {"K 3p": {"electrons_per_atom": 6.0, "centre_eV": -12.51, "lower_mark_eV": -12.7, "upper_mark_eV": -12.4}, "H 1s": {"electrons_per_atom": 1.6, "centre_eV": -0.22, "lower_mark_eV": -0.4, "upper_mark_eV": 0.0}, "F 2p": {"electrons_per_atom": 5.8, "centre_eV": -3.08, "lower_mark_eV": -3.3, "upper_mark_eV": -2.9}}, "shares_within_0.3_eV_of_the_valence_band_top_percent": {"H 1s": 84, "F 2p": 1, "the rest": 15}, "shares_within_0.3_eV_of_the_conduction_band_bottom_percent": {"H 1s": 5, "F 2p": 2, "the rest": 94}, "shares_of_the_highest_filled_state_percent": {"H 1s": 90, "F 2p": 1, "the rest": 9}, "shares_of_the_lowest_empty_state_percent": {"F 2p": 2, "the rest": 98}}, "structure": {"cell": {"a": 12.589, "b": 3.798, "c": 9.299, "beta": 119.52}, "sites": [["K", "2a", 0, 0, 0], ["K", "4i", 0.2017, 0, 0.8053], ["K", "4i", 0.3959, 0, 0.6046], ["H", "2c", 0, 0, 0.5], ["F", "4i", 0.201, 0, 0.2973], ["F", "4i", 0.4013, 0, 0.0992]], "relaxed_in": "r²SCAN", "starting_structure": "a calculated one from the Alexandria database"}, "ground_state": {"method": "r²SCAN", "program": "our DFT code", "energy_above_hull_meV_per_atom": 3, "magnetic_order": "none"}, "notes_on_the_results": {"notes": ["The highest energy at which K 3p holds most of the states is −12.33 eV, and the next band begins 8.85 eV above that.", "The rest of the states lies in shells that aren't named, such as most elements' outer s, or in no orbital, as between the atoms. At the conduction-band bottom it is so large that the named shells are a poor description. Most metals' empty p shells aren't projected on, so their neighbours' counts and shares take in part of that weight."]}, "run_times": {"this_property": ["Our DFT code, r²SCAN single point with density of states (10 atoms, 7×7×7 k-mesh, 16×16×16 k-mesh for the density of states): 96 s on 16 vCPUs (Intel Xeon)."]}}